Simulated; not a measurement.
{"formula": "Ca(OH)2", "space_group": "P2_1/c", "property": "relaxed structure and formation energy", "method": {"name": "r²SCAN", "program": "dft", "known_error": "On oxides and halides in our tests, it missed measured formation enthalpies by 0.07 eV per atom and volumes by 1% on average. Its competing phases and elements may have used any of our builds. Put on one zero, their energies agreed within 0.13 meV per atom in nine of ten, but about one magnetic run in fifty ended in another state."}, "notes": ["A learned potential took the relaxation's first steps, and DFT finished it. No distortion of lower symmetry was looked for, except any that an order of spins or orbitals brings, so the crystal may be unstable against one.", "The hull is built from a list of measured and predicted phases of these elements, in the same method. Most of those were relaxed by a learned potential and then loosely by DFT, which in a few left the potential's cell as it was.", "The formation energy leaves out zero-point energy, which matters with so much hydrogen.", "A label such as O1 counts that element's sites, in the structure's order.", "The formation energy is relative to fcc Ca, O₂ molecules and H₂ molecules.", "A real form can lie above another if it is made at high pressure or temperature. DFT can also misrank two forms, as r²SCAN puts rutile above anatase, and hcp Co above bcc.", "The gap in r²SCAN is typically 20 to 30% too narrow, by our tests."], "structure": {"cell": {"a": 5.416, "b": 6.056, "c": 5.969, "beta": 104.41}, "sites": [["Ca", "4e", 0.1873, 0.0701, 0.3122], ["O", "4e", 0.0928, 0.739, 0.5051], ["O", "4e", 0.4267, 0.1224, 0.7213], ["H", "4e", 0.2747, 0.723, 0.5767], ["H", "4e", 0.3677, 0.5002, 0.2976]], "relaxed_in": "r²SCAN", "before_relaxation": {"source": "a calculated one from the Materials Project", "space_group": "P2_1/c", "cell": {"a": 5.395, "b": 6.039, "c": 5.952, "beta": 104.64}, "sites": [["Ca", "4e", 0.1857, 0.0702, 0.3124], ["O", "4e", 0.0953, 0.7385, 0.5061], ["O", "4e", 0.4263, 0.1217, 0.7232], ["H", "4e", 0.2786, 0.7216, 0.5799], ["H", "4e", 0.3685, 0.5026, 0.2999]]}}, "values": {"formation_energy_eV_per_atom": -1.998, "energy_above_hull_meV_per_atom": 20, "cohesive_energy_eV_per_atom": 4.48, "band_gap_eV": 5.17, "gap_is_direct": true, "least_direct_gap_eV": 5.17, "density_g_per_cm3": 2.59, "volume_Å3_per_atom": 9.48, "magnetic_order": "none", "dimensions_of_bonding": 3, "is_polar": false, "nearest_neighbours_Å": {"O–H": 0.97, "Ca–O": 2.35}, "neighbours": {"Ca": "7 O at 2.35 to 2.58 Å", "O1": "1 H at 0.98 Å and 4 Ca at 2.35 to 2.58 Å", "O2": "1 H at 0.97 Å and 3 Ca (1 at 2.41, 1 at 2.44 and 1 at 2.48 Å)", "H1": "1 O at 0.98 Å, facing 1 O at 1.86 Å (O–H···O 159°)", "H2": "1 O at 0.97 Å, facing 1 O at 2.54 Å (O–H···O 111°)"}, "shortest_distances_of_other_pairs_Å": {"Ca–Ca": 3.48}, "lowest_mixture_of_other_formulas": [{"formula": "Ca3O(OH)4", "space_group": "P-3m1", "share_of_atoms": 0.6, "formation_energy_eV_per_atom": -2.199, "structure_is_by_analogy": true}, {"formula": "Ca(OH)2·H2O", "space_group": "Pmc2_1", "share_of_atoms": 0.4, "formation_energy_eV_per_atom": -1.637, "structure_is_by_analogy": true}], "energy_above_that_mixture_meV_per_atom": -24}, "measured": ["Measured on Ca(OH)2 (P-3m1): cohesive energy 2097.9 kJ/mol (298.15 K, enthalpy of atomisation at 298 K).", "Measured on Ca(OH)2 (P-3m1): cohesive energy 2097.9 kJ/mol (298 K, enthalpy of atomisation at 298.15 K).", "Measured on Ca(OH)2 (P-3m1): density 2.23 g/cm³ (298 K).", "Measured on Ca(OH)2 (P-3m1): density 2.24 g/cm³ (293 K).", "Measured on Ca(OH)2 (P-3m1): density 2.211 g/cm³ (powder).", "Measured on Ca(OH)2 (portlandite, P-3m1): formation enthalpy -2.044 eV/atom (298 K).", "Measured on Ca(OH)2 (P-3m1): formation enthalpy -986.1 kJ/mol, or -2.044 eV/atom (298.15 K, assessed experimental reference value).", "Measured on Ca(OH)2 (trigonal, P-3m1): formation enthalpy -985 kJ/mol, or -2.04 eV/atom.", "Measured on CaH2O2 (P-3m1): volume 10.96 Å³/atom (diffraction).", "Measured on CaH2O2 (P-3m1): volume 10.96 Å³/atom (298 K, diffraction).", "Measured on CaH2O2 (P-3m1): volume 10.97 Å³/atom (298 K, diffraction)."], "notes_on_the_results": {"notes": ["Through its 7 O, Ca shares edges with 7 Ca, and corners with 4 Ca.", "The crystal lies 20 meV per atom above another structure of this formula, a measured one (COD 1001769) in space group P-3m1. That structure has a formation energy of −2.018 eV per atom and 10.8 Å³ per atom, and is listed with 5 atoms in its primitive cell. On its own mesh of k-points, that structure's gap is 4.9 eV in r²SCAN.", "The relaxed crystal is itself among the listed phases, one from the Materials Project, and the Materials Project or the COD lists a sample in its space group.", "No moments survive from a start with parallel spins.", "The band gap is direct, at Γ."]}, "run_times": {"relaxation_and_ground_state": ["r²SCAN single point (20 atoms, 48 k-points, spin-polarised): 15 s on 4 vCPUs (AMD EPYC).", "r²SCAN single point (20 atoms, 192 k-points): 9 s on 16 vCPUs (AMD EPYC).", "r²SCAN relaxation (20 atoms, 48 k-points, 6 steps): 9 s on 16 vCPUs (AMD EPYC).", "r²SCAN single point with band energies (20 atoms, 48 k-points, bands at 123 k-points): 11 s on 16 vCPUs (AMD EPYC).", "r²SCAN single point with band energies (20 atoms, 48 k-points, bands at 5 k-points): 8 s on 4 vCPUs (AMD EPYC).", "Together these used 9.3 vCPU-minutes."]}}